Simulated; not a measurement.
{"formula": "Co5Zn2GeB2", "space_group": "P4/mbm", "property": "electric field gradients and quadrupole couplings", "method": {"name": "r²SCAN", "program": "dft", "known_error": "In our tests on 74 crystals, none a known magnet or with a U, 83 quadrupole couplings lay typically 10% from the measured ones, but small ones can be far off, and in four salts with nearly degenerate d orbitals Fe's Mössbauer splittings were mostly 1.6 to 3 times too large."}, "notes": ["The gradients are for atoms at rest. Vzz is the tensor's principal value of largest size. A coupling is the size of eQVzz/h, for the isotope's tabulated quadrupole moment Q (Stone, IAEA, INDC(NDS)-0833, 2021). A site's number counts its element's sites in the structure's order.", "The gradients are those of the magnetic state, whose order, uneven filling of the orbitals or slight distortion can give a site a gradient or an asymmetry that the structure's symmetry forbids. Where it makes a site's atoms differ, the largest is given. An NQR line leaves out the hyperfine field of that order, which would split it.", "The remaining notes are on the crystal's structure and ground state.", "r²SCAN puts the magnetic metals Cr, Fe and Co too low in energy beside many of their compounds, so one that has been made can seem unstable, most of all where that element is among its competing phases."], "caution": "Some of these results are doubtful; see the notes after them.", "values": {"sites": {"Co1": {"Vzz_1e21_V_per_m2": 2.1, "asymmetry": 0.09, "isotope": "59Co", "quadrupole_coupling_size_MHz": 21.3, "highest_NQR_line_MHz": 4.57}, "Co2": {"Vzz_1e21_V_per_m2": 1.06, "asymmetry": 0.92, "isotope": "59Co", "quadrupole_coupling_size_MHz": 10.8, "highest_NQR_line_MHz": 2.11}, "Zn": {"Vzz_1e21_V_per_m2": 2.14, "asymmetry": 0.32, "isotope": "67Zn", "quadrupole_coupling_size_MHz": 6.32, "highest_NQR_line_MHz": 1.86}, "Ge": {"Vzz_1e21_V_per_m2": 7.56, "asymmetry": 0.0, "isotope": "73Ge", "quadrupole_coupling_size_MHz": 35.9, "highest_NQR_line_MHz": 5.98}, "B": {"Vzz_1e21_V_per_m2": 0.34, "asymmetry": 0.9, "Vzz_axis": "at right angles to c", "isotope": "11B", "quadrupole_coupling_size_MHz": 0.332, "highest_NQR_line_MHz": 0.187}}}, "structure": {"cell": {"a": 8.637, "c": 2.71}, "sites": [["Co", "2c", 0, 0.5, 0.5], ["Co", "8j", 0.0718, 0.2156, 0.5], ["Zn", "4g", 0.1752, 0.6752, 0], ["Ge", "2a", 0, 0, 0], ["B", "4g", 0.3763, 0.8763, 0]], "relaxed_in": "r²SCAN", "starting_structure": "a calculated one from the Alexandria database"}, "ground_state": {"method": "r²SCAN", "program": "dft", "energy_above_hull_meV_per_atom": 53, "magnetic_order": "antiferromagnetic", "kind_of_order_is_decided_in_this_method": false}, "notes_on_the_results": {"notes": ["By Löwdin's projections, B's p orbital along the axis of Vzz holds 0.98 electrons, and the two across it 0.95 each on average. These counts move charge from anions to cations, so they compare only between sites with like neighbours, and to about 0.03 electron. In our tests an imbalance of under 0.2 electron followed the gradient poorly.", "At Co1, Co2, Zn and Ge, a coarser mesh of k-points may change the gradient by up to a quarter, or by 0.04 × 10²¹ V/m² where it is small.", "Where the asymmetry is near 1, Vzz's sign and axis say little.", "The remaining notes are on the crystal's structure and ground state.", "The magnetic order is undecided, since the lowest states are too close to rank with confidence. DFT often gives a metal weak moments that the real one lacks, so this one's may not be real."]}, "run_times": {"this_property": ["r²SCAN single point with electric field gradients, 2 runs (20 atoms, spin-polarised): 2.0 min (450 k-points) and 2.3 min (936 k-points) on 16 vCPUs (Intel Xeon).", "r²SCAN single point (20 atoms, 450 k-points, spin-polarised): 70 s on 16 vCPUs (AMD EPYC).", "Together these used 87 vCPU-minutes."]}}